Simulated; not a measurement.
{"formula": "Mg4Co7As6", "space_group": "Im-3m", "property": "orbital make-up of the electronic states", "method": {"name": "r²SCAN, with Löwdin's projections of the states", "program": "our DFT code", "known_error": "In our tests on 61 crystals, our DFT code and VASP agreed within 0.05 eV on a centre and 1 point on a share nine times in ten, but another choice of orbitals often changes a share by 10 to 60% of itself, and typically moves a centre by 0.1 eV, or by 0.3 for an early metal's d and 0.7 for a metal's p."}, "notes": ["Our DFT code projects the states on free atoms' orbitals, made orthogonal by Löwdin's method, and our own script averages over energy, so counts and shares are approximate.", "A shell's centre is the mean energy of the middle 80% of its filled states, over all its element's atoms, and its marks are the means around their 10% and 90% points. Its count includes its share of the bonds, so a formally empty shell has one too.", "Energies are from the Fermi level, and states are counted down to −12 eV, or −17 for As 4s and As 4p. A shell may have gaps between its marks, so its centre is a mean and needn't be a level. Weight in a distant band can pull a mark far out, and the centre too.", "Densities of states are of both spins, and are converged to about 5%, except beside narrow peaks and in dips. Those at the Fermi level are averaged over about 0.1 eV, so beside a steep edge they take in its tail.", "The rest of the states lies in shells that aren't named, such as most elements' outer s, or in no orbital, as between the atoms. Most metals' empty p shells aren't projected on, so their neighbours' counts and shares take in part of that weight.", "The remaining notes are on the crystal's structure and ground state.", "r²SCAN puts the magnetic metals Cr, Fe and Co too low in energy beside many of their compounds, so one that has been made can seem unstable, most of all where that element is among its competing phases.", "r²SCAN can give a metal moments that are too large, or that the real one lacks, and can choose the wrong order."], "caution": "The crystal's structure or ground state is in some doubt; see the notes after the results.", "structure": {"cell": {"a": 7.727}, "sites": [["Mg", "8c", 0.25, 0.25, 0.25], ["Co", "2a", 0, 0, 0], ["Co", "12d", 0.25, 0, 0.5], ["As", "12e", 0.3154, 0, 0]], "relaxed_in": "r²SCAN", "starting_structure": "a guess, made by putting other elements into another crystal's structure, and relaxing or resizing it with learned potentials"}, "values": {"filled_shells": {"Co 3d": {"electrons_per_atom": 8.0, "centre_eV": -1.82, "lower_mark_eV": -3.9, "upper_mark_eV": -0.6}, "As 4s": {"electrons_per_atom": 1.7, "centre_eV": -12.07, "lower_mark_eV": -13.7, "upper_mark_eV": -7.1}, "As 4p": {"electrons_per_atom": 4.0, "centre_eV": -4.55, "lower_mark_eV": -7.0, "upper_mark_eV": -1.7}}, "states_at_the_fermi_level_per_eV_per_atom": 0.26, "mean_states_per_eV_per_atom_in_ranges_from_the_fermi_level": {"−1.5 to 0 eV": 0.95, "−0.3 to 0 eV": 0.37, "0 to 0.3 eV": 0.22, "0 to 1.5 eV": 0.43}, "shares_at_the_fermi_level_percent": {"Co 3d": 67, "As 4p": 19, "As 4s": 2, "the rest": 12}, "states_at_the_fermi_level_per_eV_per_atom_of_its_element": {"Co 3d": 0.42, "As 4s": 0.013, "As 4p": 0.14}}, "ground_state": {"method": "r²SCAN", "program": "our DFT code", "energy_above_hull_meV_per_atom": 78, "magnetic_order": "ferrimagnetic", "kind_of_order_is_decided_in_this_method": false}, "notes_on_the_results": {"notes": ["Within 1.5 eV of the Fermi level the density of states, per eV and atom and averaged over about 0.1 eV, is highest (1.50) at −0.65 eV. It stays above half of that from −2.43 to −0.48 eV, which reaches beyond those 1.5 eV. Within 1.5 eV of the Fermi level it is lowest (0.21) at +0.30 eV.", "The remaining notes are on the crystal's structure and ground state.", "The magnetic order is undecided, since the lowest states are too close to rank with confidence.", "A non-collinear magnetic order, of which none was calculated, is likely to be lower.", "In its magnetic order, a distortion strains the crystal by up to 0.3%, which is averaged out in the structure that is given."]}, "run_times": {"this_property": ["Our DFT code, r²SCAN single point with density of states (17 atoms, 7×7×7 k-mesh, 12×12×12 k-mesh for the density of states, spin-polarised): 1.8 min on 16 vCPUs (AMD EPYC)."]}}